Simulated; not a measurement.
{"material": "amorphous SiO₂/largely crystalline HfO₂ with an oxide layer of 75% Be and 25% Ge", "family": "dipole layers between amorphous silica and largely crystalline hafnia", "design": {"dopant": "Be", "codopant": "Ge", "share": 25}, "added_cations_1e14_per_cm2": {"Be": 5.44, "Ge": 1.81}, "method": "Learned potentials made this structure. NEP89 quenched the two films, and PET-MAD relaxed them, and then, with every mass set to 25 u, melted the middle of the stack at 5000 K, held it at 3200 K for 4.5 ps, cooled it to 1400 K in 9 ps and then to 100 K, and relaxed it. r²SCAN at 500 eV (PAW, Γ point, dipole correction) then relaxed it for up to 12 steps, towards 0.12 eV/Å. Atoms tagged 0 stayed where the potentials put them, and those tagged 2 moved as one body. The undoped stacks' and crystalline oxides' values were calculated beforehand in the DFT code, with the same PAW files. A threshold shift is the vacuum step of a blank, which is the same stack with a layer of HfO₂, less this stack's.", "check_against_measurements": "This method missed its check: for six elements, differences between mean shifts were 0.32 V off, where 0.25 was allowed and predicting no change gives 0.44. That supports a large change's direction, and not its size. The other quantities are unchecked. No measured shift was compared for Be. No measured shift was compared for Ge.", "limits": "There is no silicon channel, gate metal or fixed charge, and the layer was put at the interface by hand. The potentials have no explicit long-range electrostatics. PET-MAD's energies favour large dipoles more than r²SCAN's do, so it probably exaggerates differences between layers. The slab's free faces can set its gap. The melt's height is fixed by an assumed volume for each oxide, which the added thickness mostly repeats.", "note": "This is one small glass. Its step scatters from glass to glass by 0.6 to 1.2 V, depending on the layer, so only the mean of many is a prediction. A state's shares are as the DFT code divides it among the atoms, and another division would give other shares.", "zero_of_the_shifts": "The blank only adds HfO₂ to HfO₂, which should shift nothing, yet its vacuum step lies 0.26 ± 0.05 V from that of the stack with no layer, for an unknown cause. So the zero of these shifts is unsure by about that much, and those from the blank were mostly more negative than the measured ones.", "threshold_shift_of_all_cells_V": {"mean": 0.095, "standard_error": 0.079, "cells": 124, "mean_from_the_stack_with_no_layer": 0.355}, "r2SCAN": {"vacuum_step_hafnia_less_silica_eV": -0.915, "slab_gap_eV": 3.481, "highest_filled_state_shares": {"Si": 0.0, "O": 0.95, "Hf": 0.05, "Be": 0.0, "Ge": 0.0}, "lowest_empty_state_shares": {"Si": 0.0, "O": 0.43, "Hf": 0.57, "Be": 0.0, "Ge": 0.0}, "threshold_shift_V": -1.059, "largest_force_left_eV_per_angstrom": 0.085, "dopants": {"Be": {"effective_coordination_number": 3.24, "oxygen_bond_angstrom": 1.582, "share_of_its_oxygens_on_Si": 0.67, "share_of_its_oxygens_on_Hf": 0.56}, "Ge": {"effective_coordination_number": 3.92, "oxygen_bond_angstrom": 1.748, "share_of_its_oxygens_on_Si": 0.25, "share_of_its_oxygens_on_Hf": 0.75}}, "Si_O_Si_bridges": 40, "oxygens_on_one_Si": 16, "O_O_bonds": 0}, "structure_from_the_learned_potentials": {"cell_angstrom": [10.5, 10.5, 28.0], "elements": "Si Si O O O Si O Si Si O O Si O O Si O O O O O O Si O O Si Si Si Si O O O Si O O O O Si O Si O O O O O Si O O O Si O O Si O Si O O Si O O O Si O Si O O O O O Si O Si O O O O Hf O Hf O Hf O O Hf O Hf Hf O O Hf O O O Hf O Hf O Hf O O O Hf O Hf O Hf Hf O Hf O O O O O O O O O O O O Hf O O O O Hf Hf O O Hf O O O Hf Hf Hf O Hf O O Hf O O O Be O Be Be Be O O O O Be O Be Ge O O O Ge O", "tags": "011011000100011110110110101111011001110111111100100100111010000011000100212111112222122221121212211111221112212111212121221212121222212221112211111111111111111111", "positions_angstrom": [[5.265, 9.789, 6.2], [7.567, 5.741, 9.231], [10.453, 8.119, 12.36], [4.364, 3.748, 6.605], [8.612, 5.212, 10.374], [1.558, 1.41, 14.596], [2.082, 4.79, 7.256], [4.171, 7.804, 8.214], [0.012, 1.104, 6.927], [3.144, 9.518, 11.845], [4.382, 6.175, 7.933], [0.307, 8.926, 5.936], [2.952, 1.602, 7.41], [9.24, 1.64, 12.16], [6.617, 9.906, 12.894], [7.441, 4.547, 14.602], [5.006, 7.458, 11.986], [5.263, 8.869, 7.578], [0.162, 3.631, 11.238], [7.07, 0.774, 12.15], [6.665, 4.502, 8.726], [3.586, 7.929, 11.434], [1.796, 2.922, 9.155], [0.81, 10.486, 6.039], [0.244, 2.207, 11.986], [8.231, 9.89, 6.173], [0.079, 7.844, 10.78], [6.538, 7.271, 11.549], [0.252, 0.73, 15.265], [0.955, 2.5, 13.467], [0.596, 0.721, 8.425], [6.748, 5.901, 14.058], [2.219, 2.502, 15.578], [3.448, 6.298, 5.564], [4.139, 8.991, 5.274], [7.098, 6.092, 12.501], [1.998, 10.205, 10.868], [7.493, 2.444, 10.094], [2.056, 1.378, 8.743], [2.692, 6.98, 12.428], [9.334, 8.185, 9.785], [1.074, 0.9, 11.464], [6.656, 6.862, 10.006], [3.462, 4.281, 12.899], [10.186, 4.877, 10.282], [3.871, 1.692, 12.213], [1.498, 8.148, 5.145], [10.365, 4.466, 8.732], [6.808, 3.07, 14.548], [6.758, 9.815, 5.514], [2.825, 8.132, 7.355], [6.172, 3.212, 9.63], [8.307, 6.558, 8.025], [2.994, 7.885, 5.748], [3.8, 7.939, 9.809], [2.862, 0.4, 9.707], [4.506, 3.152, 12.295], [8.932, 0.849, 6.564], [1.233, 8.903, 10.31], [9.318, 9.075, 5.246], [3.603, 5.219, 6.825], [0.397, 2.699, 6.817], [4.455, 2.186, 7.212], [5.073, 0.924, 6.375], [5.197, 3.645, 10.882], [0.492, 6.267, 10.562], [5.297, 2.321, 8.611], [10.45, 8.149, 7.354], [1.056, 3.74, 7.926], [7.144, 8.714, 11.93], [9.045, 8.014, 8.184], [8.076, 9.159, 7.606], [2.124, 5.696, 22.796], [6.148, 2.471, 15.934], [9.12, 5.696, 22.792], [7.733, 8.541, 18.755], [7.287, 7.158, 14.9], [5.293, 3.28, 17.624], [2.751, 5.895, 14.834], [8.169, 1.634, 19.202], [9.113, 2.886, 22.851], [2.119, 0.445, 22.801], [0.371, 1.737, 22.429], [0.375, 0.484, 20.846], [1.02, 7.354, 13.862], [9.127, 9.575, 21.332], [9.125, 0.447, 22.803], [0.37, 3.21, 21.043], [3.872, 6.985, 22.428], [0.755, 4.46, 16.629], [8.913, 4.041, 19.101], [5.622, 8.135, 22.855], [7.406, 5.478, 18.572], [5.618, 0.445, 22.788], [1.962, 8.615, 17.356], [7.38, 0.478, 20.845], [2.123, 4.323, 21.324], [0.587, 1.756, 18.018], [1.644, 4.346, 19.14], [2.996, 10.338, 16.639], [7.173, 0.398, 15.935], [5.59, 9.343, 19.157], [9.118, 4.321, 21.326], [7.358, 5.732, 20.846], [0.07, 5.581, 18.512], [4.172, 0.155, 18.289], [2.626, 0.333, 14.052], [5.615, 4.325, 21.328], [2.124, 2.888, 22.852], [1.281, 6.896, 17.956], [2.122, 8.138, 22.854], [8.809, 10.146, 19.247], [3.715, 2.112, 18.222], [6.42, 1.721, 18.528], [7.377, 8.456, 21.043], [0.335, 5.487, 13.768], [5.617, 5.693, 22.806], [8.814, 5.934, 16.978], [3.86, 0.476, 20.84], [5.55, 10.388, 16.754], [5.623, 9.567, 21.325], [5.615, 2.886, 22.852], [8.66, 1.123, 17.168], [3.873, 8.452, 21.035], [5.762, 3.077, 13.357], [3.867, 1.736, 22.422], [1.505, 4.357, 14.76], [3.869, 3.2, 21.027], [5.892, 4.264, 19.224], [7.371, 6.985, 22.43], [0.375, 8.456, 21.033], [0.377, 5.733, 20.841], [7.365, 3.206, 21.033], [1.987, 3.117, 17.674], [0.375, 6.989, 22.424], [2.124, 9.574, 21.326], [3.876, 5.729, 20.844], [4.36, 6.032, 16.244], [2.238, 8.439, 15.21], [2.622, 9.545, 19.026], [7.368, 1.739, 22.424], [9.127, 8.135, 22.855], [3.614, 4.353, 16.961], [8.922, 7.015, 19.133], [2.906, 9.806, 15.201], [7.97, 8.85, 16.777], [8.254, 1.014, 13.292], [3.644, 5.771, 13.373], [5.013, 7.932, 18.578], [6.059, 5.12, 16.886], [5.135, 10.024, 13.459], [4.014, 7.602, 17.438], [5.117, 5.958, 14.289], [3.893, 0.332, 12.922], [0.171, 9.45, 17.38], [7.918, 1.63, 11.217], [8.66, 7.375, 15.949], [6.279, 7.103, 18.636], [7.702, 10.044, 14.145], [10.122, 7.778, 15.196], [10.368, 0.572, 16.996], [7.968, 1.948, 14.481]]}, "structure_after_r2SCAN": {"cell_angstrom": [10.5, 10.5, 28.0], "elements": "Si Si O O O Si O Si Si O O Si O O Si O O O O O O Si O O Si Si Si Si O O O Si O O O O Si O Si O O O O O Si O O O Si O O Si O Si O O Si O O O Si O Si O O O O O Si O Si O O O O Hf O Hf O Hf O O Hf O Hf Hf O O Hf O O O Hf O Hf O Hf O O O Hf O Hf O Hf Hf O Hf O O O O O O O O O O O O Hf O O O O Hf Hf O O Hf O O O Hf Hf Hf O Hf O O Hf O O O Be O Be Be Be O O O O Be O Be Ge O O O Ge O", "tags": "011011000100011110110110101111011001110111111100100100111010000011000100212111112222122221121212211111221112212111212121221212121222212221112211111111111111111111", "positions_angstrom": [[5.265, 9.789, 6.2], [7.574, 5.74, 9.23], [10.571, 8.139, 12.336], [4.364, 3.748, 6.605], [8.618, 5.21, 10.372], [1.614, 1.428, 14.572], [2.082, 4.79, 7.256], [4.171, 7.804, 8.214], [0.012, 1.104, 6.927], [3.143, 9.515, 11.83], [4.382, 6.175, 7.933], [0.307, 8.926, 5.936], [2.952, 1.602, 7.41], [9.269, 1.624, 12.116], [6.651, 9.976, 12.863], [7.512, 4.637, 14.538], [5.088, 7.57, 11.967], [5.263, 8.869, 7.578], [0.175, 3.626, 11.228], [7.054, 0.871, 12.146], [6.665, 4.502, 8.726], [3.644, 7.95, 11.427], [1.801, 2.921, 9.152], [0.81, 10.486, 6.039], [0.272, 2.195, 11.961], [8.231, 9.89, 6.173], [0.125, 7.839, 10.757], [6.611, 7.368, 11.518], [0.326, 0.752, 15.27], [0.989, 2.489, 13.433], [0.596, 0.721, 8.425], [6.808, 5.997, 14.03], [2.3, 2.525, 15.532], [3.448, 6.298, 5.564], [4.139, 8.991, 5.274], [7.188, 6.212, 12.484], [2.009, 10.183, 10.836], [7.503, 2.455, 10.065], [2.056, 1.378, 8.743], [2.793, 6.965, 12.413], [9.354, 8.171, 9.787], [1.092, 0.885, 11.432], [6.684, 6.888, 9.991], [3.478, 4.292, 12.942], [10.192, 4.875, 10.281], [3.903, 1.72, 12.219], [1.498, 8.148, 5.145], [10.365, 4.466, 8.732], [6.884, 3.159, 14.527], [6.758, 9.815, 5.514], [2.825, 8.132, 7.355], [6.172, 3.216, 9.63], [8.307, 6.558, 8.025], [2.994, 7.885, 5.748], [3.824, 7.945, 9.802], [2.878, 0.402, 9.694], [4.533, 3.176, 12.317], [8.932, 0.849, 6.564], [1.263, 8.892, 10.235], [9.318, 9.075, 5.246], [3.603, 5.219, 6.825], [0.397, 2.699, 6.817], [4.455, 2.186, 7.212], [5.073, 0.924, 6.375], [5.212, 3.664, 10.893], [0.512, 6.256, 10.556], [5.297, 2.321, 8.611], [10.45, 8.149, 7.354], [1.056, 3.74, 7.926], [7.218, 8.818, 11.872], [9.045, 8.014, 8.184], [8.076, 9.159, 7.606], [2.343, 5.8, 22.766], [6.274, 2.582, 15.94], [9.339, 5.8, 22.763], [7.964, 8.643, 18.732], [7.316, 7.251, 14.899], [5.416, 3.401, 17.613], [2.81, 5.96, 14.811], [8.329, 1.764, 19.175], [9.332, 2.99, 22.822], [2.338, 0.549, 22.772], [0.59, 1.841, 22.4], [0.594, 0.588, 20.816], [1.12, 7.378, 13.869], [9.345, 9.679, 21.303], [9.344, 0.551, 22.774], [0.589, 3.314, 21.014], [4.091, 7.09, 22.398], [0.883, 4.488, 16.6], [9.098, 4.121, 19.057], [5.84, 8.24, 22.825], [7.585, 5.578, 18.529], [5.836, 0.549, 22.759], [2.124, 8.686, 17.373], [7.598, 0.582, 20.816], [2.342, 4.427, 21.295], [0.723, 1.794, 18.0], [1.826, 4.406, 19.092], [3.139, 10.392, 16.627], [7.299, 0.495, 15.91], [5.792, 9.453, 19.119], [9.336, 4.425, 21.296], [7.577, 5.836, 20.816], [0.263, 5.622, 18.43], [4.332, 0.236, 18.267], [2.676, 0.344, 14.039], [5.834, 4.429, 21.299], [2.343, 2.992, 22.823], [1.485, 6.9, 17.812], [2.341, 8.242, 22.824], [9.015, 10.264, 19.206], [3.865, 2.188, 18.185], [6.583, 1.843, 18.511], [7.595, 8.56, 21.013], [0.432, 5.514, 13.752], [5.836, 5.798, 22.777], [8.915, 6.007, 16.898], [4.079, 0.58, 20.811], [5.686, 10.492, 16.714], [5.842, 9.671, 21.295], [5.833, 2.99, 22.823], [8.786, 1.21, 17.138], [4.092, 8.556, 21.006], [5.78, 3.134, 13.387], [4.086, 1.84, 22.392], [1.629, 4.38, 14.703], [4.088, 3.304, 20.998], [6.084, 4.363, 19.199], [7.59, 7.089, 22.4], [0.594, 8.56, 21.003], [0.595, 5.837, 20.811], [7.583, 3.31, 21.004], [2.122, 3.155, 17.635], [0.594, 7.093, 22.394], [2.342, 9.678, 21.297], [4.095, 5.833, 20.814], [4.442, 6.124, 16.218], [2.361, 8.47, 15.219], [2.791, 9.623, 19.032], [7.586, 1.843, 22.394], [9.346, 8.24, 22.826], [3.724, 4.416, 16.9], [9.133, 7.09, 19.05], [3.007, 9.844, 15.199], [8.108, 8.953, 16.739], [8.278, 1.071, 13.264], [3.697, 5.807, 13.373], [5.241, 8.044, 18.534], [6.142, 5.245, 16.86], [5.167, 10.043, 13.426], [4.211, 7.699, 17.432], [5.176, 6.015, 14.241], [3.922, 0.361, 12.922], [0.316, 9.478, 17.38], [7.94, 1.658, 11.196], [8.732, 7.461, 15.9], [6.496, 7.21, 18.623], [7.76, 10.129, 14.096], [10.182, 7.856, 15.121], [10.475, 0.601, 17.007], [8.048, 2.044, 14.428]]}, "run_times": ["melt and quench of 2 cells with the learned potential PET-MAD, 64 runs (162 atoms): 2,275 to 5,627 s each on 4 vCPUs (AMD EPYC, Intel Xeon).", "r²SCAN relaxation, 128 runs (162 atoms): 109 to 960 s each on 16 vCPUs (AMD EPYC, Intel Xeon).", "HSE06 single point, 4 runs (162 atoms): 334 to 816 s each on 16 vCPUs (AMD EPYC, Intel Xeon)."]}